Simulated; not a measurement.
{"formula": "Co3Ni13", "space_group": "Amm2", "property": "plasma frequency and Fermi velocity", "method": {"name": "r²SCAN", "program": "The DFT code and BoltzTraP2 26.3.1", "known_error": "In our tests on 28 metals, its plasma frequencies missed the measured ones by 13% in the median and were mostly too high, most of all in the magnets Fe and FeSn, at 1.7 and 2.6 times the measured."}, "notes": ["BoltzTraP2 interpolated the bands from 10140 irreducible k-points. The sums over the Fermi surface are at 300 K, without spin–orbit coupling. The plasma frequency is Drude's, unscreened. All electrons are taken to have one mean free path λ, which isn't calculated. Correlations that make electrons heavier are left out.", "These are the figures of the magnetic order that is given, and can change much with that order.", "The remaining notes are on the crystal's structure and ground state.", "r²SCAN puts the magnetic metals Cr, Fe and Co too low in energy beside many of their compounds, so one that has been made can seem unstable, most of all where that element is among its competing phases.", "r²SCAN can give a metal moments that are too large, or that the real one lacks, and can choose the wrong order."], "structure": {"cell": {"a": 4.92, "b": 8.053, "c": 8.525}, "sites": [["Co", "2a", 0, 0, 0], ["Co", "4c", 0.2481, 0, 0.2486], ["Ni", "2a", 0, 0, 0.4986], ["Ni", "2b", 0.5, 0, 0.0008], ["Ni", "2b", 0.5, 0, 0.4982], ["Ni", "4c", 0.2496, 0, 0.7499], ["Ni", "4d", 0, 0.2487, 0.3342], ["Ni", "4e", 0.5, 0.248, 0.333], ["Ni", "8f", 0.2507, 0.2484, 0.0835]], "relaxed_in": "r²SCAN", "starting_structure": "a calculated one from the Alexandria database"}, "values": {"plasma_frequency_eV": 5.92, "rms_fermi_velocity_1e5_m_per_s": 3.3, "resistivity_times_mean_free_path_1e-16_ohm_m2": 7.73, "lowest_plasma_frequency_eV": 5.79, "highest_plasma_frequency_eV": 6.16, "resistivity_times_mean_free_path_along_best_axis_1e-16_ohm_m2": 6.71, "resistivity_times_mean_free_path_along_worst_axis_1e-16_ohm_m2": 9.62, "spin_polarisation_of_current_percent": 76}, "ground_state": {"method": "r²SCAN", "program": "dft", "energy_above_hull_meV_per_atom": 38, "magnetic_order": "ferromagnetic"}, "notes_on_the_results": {"notes": ["The plasma frequency is 6.16 eV along a, 5.81 along c and 5.79 along b, with a root mean square of 5.92.", "The resistivity times λ is 6.71 × 10⁻¹⁶ Ω m² along a, 7.39 along b and 9.62 along c, with a harmonic mean of 7.73.", "The mean plasma frequency is 5.56 eV for the majority spin and 2.04 eV for the minority spin, which add in squares. In these sums the two spins have 0.14 and 1.16 states per eV and atom, with root-mean-square velocities of 9.45 and 1.20 × 10⁵ m/s. With one relaxation time, the current's spin polarisation is 76%, in favour of the majority spin."]}, "run_times": {"this_property": ["r²SCAN single point with band energies, 79 runs (16 atoms, 504 k-points, spin-polarised): from 96 s (bands at 160 k-points) to 6.2 min (bands at 234 k-points) on 16 vCPUs, summing to 4.0 h.", "BoltzTraP2, band interpolation and Boltzmann transport, 4 runs (16 atoms, 32 bands): from 41 s (84 irreducible k-points) to 57 s (1,330 irreducible k-points) on 4 vCPUs (Intel Xeon), summing to 3.2 min.", "BoltzTraP2, band interpolation and Boltzmann transport, 2 runs (16 atoms, 32 bands): 1.7 min (3,744 irreducible k-points) and 8.0 min (10,140 irreducible k-points) on 32 vCPUs (AMD EPYC).", "Together these used 69 vCPU-hours."]}}